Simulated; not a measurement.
{"formula": "LaTiPt2Zn", "space_group": "I-4m2", "property": "optical response and colour of a metal", "method": {"name": "r²SCAN", "program": "dft", "known_error": "In our tests on 21 metals, its reflectance near 633 nm missed the measured one by 4 percentage points in the median, but by 19 to 28 in copper, TiN and AuAl₂, and in an earlier test by 38 in VN."}, "notes": ["The spectrum is that of independent particles, without local fields or spin–orbit coupling. The free electrons' damping isn't calculated, but taken as 0.1 eV. The transitions between bands are smeared by 0.1 eV, and their lifetimes, which would smooth peaks and dips, are left out.", "A reflectance is a flat surface's at normal incidence, and the colour is that of its mirror reflection in daylight. They and ε are means over polarisations. The film is free-standing and has that mean ε, and the sunlight is AM1.5G. The sphere is far smaller than the wavelength, and a value for a range is a mean over photon energy. The dip is the lowest clear local minimum from 390 to 750 nm, and its place is only rough.", "These are the figures of the magnetic order that is given, and can change much with that order. The plasma energy and colour can be far off if the moments are false. r²SCAN misplaces the f levels of La, so the transitions from or to them are unreliable.", "The lowest plasmon is taken as the first energy at which ε₁ rises through zero with an ε₂ under 2, or under 5 if that zero is sharp. The strongest peak of energy loss can lie far higher. Over 8 eV ε₁ often grazes zero, so the plasmon can be many eV wide, and another zero could have counted. Its energy hasn't been tested against measurement."], "caution": "The crystal's structure or ground state is in some doubt; see the notes after the results.", "values": {"unscreened_plasma_energy_of_free_electrons_eV": 3.32, "least_unscreened_plasma_energy_over_polarisations_eV": 2.25, "polarisation_of_plasmon_and_onset": "across c", "lowest_plasmon_eV": 11.74, "interband_onset_eV": null, "reflectance_percent": {"450 nm": 44, "550 nm": 48, "633 nm": 55, "650 nm": 54}, "permittivity_at_633_nm": {"ε1": -0.86, "ε2": 20}, "dip_in_reflectance": {"wavelength_nm": 420, "reflectance_percent": 42}, "interband_ε2": {"0.5 eV": 77, "0.75 eV": 55, "1 eV": 33, "1.25 eV": 21, "1.5 eV": 19, "2 eV": 19, "3 eV": 13, "5 eV": 8.1}, "plasmonic_quality_−ε1/ε2_at_633_nm": 0.04, "colour_CIELAB": {"L*": 76, "a*": 3, "b*": 6, "C*": 7}, "sunlight_absorbed_by_an_opaque_piece_percent": 44, "daylight_through_a_10_nm_film_percent": 29, "width_of_hyperbolic_range_eV": 0.0, "absorption_of_a_small_sphere_in_water_um2_per_um3": {"400 to 700 nm": 17, "700 to 1350 nm": 6.3}, "mean_interband_ε2_from_800_to_2500_nm": 39}, "structure": {"cell": {"a": 4.067, "c": 11.988}, "sites": [["La", "2a", 0, 0, 0], ["Ti", "2c", 0, 0.5, 0.25], ["Pt", "4e", 0, 0, 0.3853], ["Zn", "2d", 0, 0.5, 0.75]], "relaxed_in": "r²SCAN", "starting_structure": "a calculated one from the Alexandria database"}, "ground_state": {"method": "r²SCAN", "program": "dft", "energy_above_hull_meV_per_atom": 52, "magnetic_order": "ferromagnetic"}, "notes_on_the_results": {"notes": ["The free electrons' plasma energy is 3.32 eV (3.7 across c and 2.2 along c). The plasmon is given for light polarised across c, where the crystal conducts best. That polarisation's ε₁ first rises through zero at 2.26 eV, but with an ε₂ of 13 that is too damped to count as a plasmon. The lowest zero that is sharp, or has little loss, is the plasmon at 11.74 eV.", "For light polarised across c, the ε₂ of the transitions between bands is already over 1 at 0.3 eV, the lowest energy that is looked at, so no onset is given. A clear window, in which it stays under 1 just above the plasmon, is looked for only where the plasmon lies under 5 eV.", "At 633 nm, by axis, ε is −2.7 + 18i across c and 2.9 + 24i along c.", "The absorption of a small sphere of it in water has no strong, clear peak between 0.5 and 5 eV, but rises to 66 μm² per μm³ by 5 eV. The sphere's plasmon needs ε₁ near −3.5 and a small ε₂.", "From 3.19 eV to 4.12 eV, ε₁ is negative for one polarisation and positive for another, and that is the widest of several such stretches. But to count as hyperbolic it has to be larger in size than ε₂ in both, and no such range is 0.05 eV wide. Within that stretch it comes nearest at 3.48 eV, where ε is 4.3 + 10i across c and −6.8 + 14i along c.", "The remaining notes are on the crystal's structure and ground state.", "DFT often gives a metal weak moments that the real one lacks, so this one's may not be real."]}, "run_times": {"this_property": ["r²SCAN single point with independent-particle optics (5 atoms, 864 k-points, 94 bands, k·p interpolation between the k-points, spin-polarised): 2.2 min on 4 vCPUs (AMD EPYC)."]}}